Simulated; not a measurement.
{"formula": "Sn4SeS3", "space_group": "Pm", "property": "Seebeck coefficient against doping and temperature", "of": {"carriers": "electrons"}, "method": {"name": "Boltzmann equation at a constant relaxation time, on HSE06's bands with spin–orbit coupling, as our own script fitted them to its levels and r²SCAN's", "program": "The DFT code and BoltzTraP2 26.3.1", "known_error": "In our tests on 16 doped crystals with gaps under 1 eV in r²SCAN, it missed 66 measured coefficients by 20 μV/K in the median, and nine in ten by under 70. Our checks add no k-points between the lines that a note describes, so a value can occasionally be off by several times what they show, above all where many bands cross near an edge, as in a supercell."}, "notes": ["Each mass is that of one parabolic band with as many electrons and the same conductivity or Seebeck coefficient. Those are of the electrons alone, and count the undoped crystal's own among them.", "The values without an axis are for grains of all orientations side by side. In so low a symmetry the axes are the conductivity's principal ones, which are found anew at each doping and temperature.", "While one sign of carrier conducts, the coefficient depends on how the relaxation time changes with energy, and not on its length. The second set of values has scattering in proportion to the density of states, which in doped crystals missed measurements by more, nearly always falling short, and sometimes had the wrong sign.", "Doping only moves the Fermi level in the static crystal's bands, which is crude at 10²¹ per cm³. Phonon drag and polarons are left out, and whether the crystal can be so doped or so heated isn't calculated."], "caution": "Some of these results are doubtful; see the notes after them.", "values": {"net_doping_per_cm3": [1e+18, 1e+19, 1e+20, 1e+21], "seebeck_coefficient_microvolt_per_K": {"300 K": [-381, -194, -63, -43], "600 K": [-485, -292, -139, -80], "900 K": [-560, -377, -210, -109]}, "seebeck_coefficient_with_scattering_by_density_of_states_microvolt_per_K": {"300 K": [-323, -145, -24, -23], "600 K": [-415, -222, -56, -26], "900 K": [-465, -276, -98, -29]}, "seebeck_coefficient_by_axis_microvolt_per_K": {"best conducting": {"300 K": [-377, -189, -56, -52], "600 K": [-471, -277, -135, -95], "900 K": [-554, -369, -198, -128]}, "second": {"300 K": [-381, -194, -65, -36], "600 K": [-485, -291, -115, -65], "900 K": [-520, -346, -175, -91]}, "third": {"300 K": [-395, -206, -75, -36], "600 K": [-518, -325, -184, -69], "900 K": [-629, -437, -268, -98]}}, "conductivity_over_relaxation_time_1e18_per_ohm_m_s": {"300 K": [0.11, 1.1, 9.4, 69], "600 K": [0.1, 0.99, 8.8, 68], "900 K": [0.091, 0.88, 8.2, 66]}, "conductivity_over_relaxation_time_by_axis_1e18_per_ohm_m_s": {"best conducting": {"300 K": [0.15, 1.4, 11, 93], "600 K": [0.12, 1.2, 10, 91], "900 K": [0.1, 1.0, 9.2, 88]}, "second": {"300 K": [0.13, 1.2, 11, 69], "600 K": [0.12, 1.1, 10, 66], "900 K": [0.1, 0.99, 8.4, 63]}, "third": {"300 K": [0.055, 0.57, 5.9, 46], "600 K": [0.059, 0.59, 6.3, 47], "900 K": [0.066, 0.66, 7.0, 47]}}, "undoped_seebeck_coefficient_microvolt_per_K": {"600 K": -281, "900 K": -200}, "undoped_seebeck_coefficient_with_scattering_by_density_of_states_microvolt_per_K": {"600 K": -550, "900 K": -301}, "undoped_seebeck_coefficient_by_axis_microvolt_per_K": {"best conducting": {"600 K": -30, "900 K": 38}, "second": {"600 K": -385, "900 K": -284}, "third": {"600 K": -969, "900 K": -735}}, "undoped_conductivity_over_relaxation_time_1e18_per_ohm_m_s": {"600 K": 0.00039, "900 K": 0.016}, "undoped_conductivity_over_relaxation_time_by_axis_1e18_per_ohm_m_s": {"best conducting": {"600 K": 0.00059, "900 K": 0.024}, "second": {"600 K": 0.00042, "900 K": 0.017}, "third": {"600 K": 0.00015, "900 K": 0.008}}, "undoped_carriers_of_each_sign_per_cm3": {"600 K": 2500000000000000.0, "900 K": 1.2e+17}, "fermi_level_above_the_conduction_band_bottom_eV": {"300 K": [-0.04, 0.03, 0.17, 0.44], "600 K": [-0.15, -0.03, 0.15, 0.43], "900 K": [-0.29, -0.11, 0.1, 0.41]}, "conductivity_mass_in_electron_masses": {"300 K": [0.26, 0.26, 0.3, 0.41], "600 K": [0.28, 0.29, 0.32, 0.41], "900 K": [0.32, 0.32, 0.34, 0.43]}, "seebeck_mass_in_electron_masses": {"300 K": [0.42, 0.42, 0.46, 1.4], "600 K": [0.47, 0.48, 0.59, 1.4], "900 K": [0.61, 0.63, 0.75, 1.3]}, "highest_power_factor_over_relaxation_time_1e10_W_per_m_K2_s": {"300 K": 13, "600 K": 43, "900 K": 78}, "doping_at_that_power_factor_per_cm3": {"300 K": 8e+20, "600 K": 1e+21, "900 K": 1e+21}, "seebeck_coefficient_at_that_power_factor_microvolt_per_K": {"300 K": -48, "600 K": -81, "900 K": -109}, "with_a_coefficient_of_at_least_100_microvolt_per_K": {"highest_power_factor_over_relaxation_time_1e10_W_per_m_K2_s": {"300 K": 4.5, "600 K": 38}, "doping_at_that_power_factor_per_cm3": {"300 K": 2e+19, "600 K": 5e+20}, "seebeck_coefficient_at_that_power_factor_microvolt_per_K": {"300 K": -132, "600 K": -101}}, "gap_of_these_bands_eV": 0.99}, "structure": {"cell": {"a": 4.498, "b": 3.996, "c": 11.243, "beta": 90.02}, "sites": [["Sn", "1a", 0, 0, 0], ["Sn", "1a", 0.2268, 0, 0.5114], ["Sn", "1b", 0.4645, 0.5, 0.2675], ["Sn", "1b", 0.7296, 0.5, 0.7713], ["Se", "1a", 0.8785, 0, 0.2418], ["S", "1a", 0.3499, 0, 0.7413], ["S", "1b", 0.3758, 0.5, 0.0357], ["S", "1b", 0.8476, 0.5, 0.543]], "relaxed_in": "r²SCAN+rVV10", "starting_structure": "a calculated one from the Open Quantum Materials Database"}, "ground_state": {"method": "r²SCAN+rVV10", "program": "dft", "energy_above_hull_meV_per_atom": 4, "magnetic_order": "none"}, "notes_on_the_results": {"notes": ["The bands are r²SCAN's, corrected by a fit to HSE06's own levels at 54 k-points. Near the edges the fit misses a point that is left out of it by about 3 meV, on average.", "The bands have a gap of 0.99 eV, against a gap of 0.85 eV in r²SCAN with spin–orbit coupling. HSE06 was made self-consistent on a thin k-mesh, which can widen a narrow gap by about 0.05 eV.", "Within 0.3 eV of their bottom, the conduction bands have minima at a point near k = (0, 0.33, 0) (2 valleys), at a point near k = (0.15, 0.5, 0) (2 valleys, in one spin–orbit branch, 0.26 eV higher) and at a point near k = (0.15, 0.49, 0) (2 valleys, in one spin–orbit branch, 0.29 eV higher). Here k is in the reciprocal axes of the conventional cell. Valleys with a barrier of under 15 meV between them count as one. Where the coupling parts the spins, a valley that is named for a point may lie beside it. Where two bands cross, the interpolation can make the crossing look like a valley.", "The sums count the calculated bands' states within 1.2 eV of the band edges, with BoltzTraP2's limit on the Fermi function's argument (fd._FD_XMAX) set to 60. For the second set, our script finds the mean squared velocity at each energy in bins of 0.005 meV, on up to eight randomly shifted k-meshes.", "BoltzTraP2 interpolated the bands from 4,898 k-points that symmetry leaves distinct, and misses further points near the edges by about 1 meV. The crystal's lattice planes lie up to 11.2 Å apart, so each k-point near a band edge was put on a line of 16 across the zone, at right angles to those planes. As a check, the sums were repeated with lines of half as many, and with a Fourier series that is smoother from one line to the next, each time with other random shifts. That changes the given tables of Seebeck coefficients and conductivities by 1% or less, with a coefficient's size taken as at least 86 μV/K and at most 500.", "The undoped crystal's own electrons and holes change the coefficient by 10 μV/K or more up to 10¹⁸ per cm³ at 900 K, and the second set's often at heavier doping and lower temperature too. Those values hang on the gap, and on giving electrons and holes the same relaxation time.", "The undoped values hang on the gap, and the coefficient above all on the assumption that electrons and holes have the same relaxation time. At 600 K they hold only for a perfect crystal, since a real one's defects can outnumber so few carriers. At 300 K so few carriers cross the gap that they aren't given.", "The highest power factor is sought among the dopings of 10¹⁷ to 10²¹ per cm³ that give the coefficient the carriers' own sign, and leave the Fermi level within 0.5 eV of the gap. At 900 K it is still rising at one of those limits. At 300 and 600 K its coefficient is under 100 μV/K in size, so the carriers' own conduction of heat would leave a poor thermoelectric.", "The remaining notes are on the crystal's structure and ground state.", "At its size, the gap in r²SCAN+rVV10 is typically 20 to 40% too narrow, by our tests, and can be under half the real one."]}, "run_times": {"this_property": ["r²SCAN single point, 2 runs (8 atoms): 9 s (50 k-points) and 22 s (196 k-points) on 4 vCPUs (AMD EPYC).", "r²SCAN single point with band energies (8 atoms, 100 k-points, bands at 191 k-points): 9 s on 16 vCPUs (AMD EPYC).", "r²SCAN single point with band energies (8 atoms, 100 k-points, bands at 32 k-points): 23 s on 4 vCPUs (AMD EPYC).", "r²SCAN+SOC single point with band energies, 9 runs (8 atoms, 100 k-points): from 15 s (bands at 28 k-points) to 39 s (bands at 129 k-points) on 16 vCPUs (AMD EPYC), summing to 4.0 min.", "Gaussian-process model of a hybrid's correction to the bands, 3 runs: 2 s each on 4 vCPUs (AMD EPYC), summing to 6 s.", "HSE06+SOC single point with band energies, 2 runs (8 atoms, 18 k-points, light settings): 1.8 min (bands at 20 k-points) and 2.5 min (bands at 26 k-points) on 16 vCPUs (AMD EPYC).", "r²SCAN+SOC single point with band energies, 29 runs (8 atoms, 100 k-points): from 43 s to 1.8 min (both of those: bands at 150 k-points) on 16 vCPUs (Intel Xeon), summing to 38 min.", "BoltzTraP2, band interpolation and Boltzmann transport, 3 runs (8 atoms, 16 bands): from 3.2 min (2,470 irreducible k-points) to 7.7 min (4,898 irreducible k-points) on 16 vCPUs (AMD EPYC), summing to 16 min.", "BoltzTraP2, band interpolation and search for valleys (8 atoms, 16 bands, 558 irreducible k-points): 30 s on 4 vCPUs (AMD EPYC).", "Together these used 17 vCPU-hours."]}}